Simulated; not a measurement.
{"formula": "Cs2NpTa3O12", "space_group": "R-3m", "property": "orbital make-up of the electronic states", "method": {"name": "r²SCAN, with Löwdin's projections of the states", "program": "our DFT code", "known_error": "In our tests on 61 crystals, our DFT code and VASP agreed within 0.05 eV on a centre and 1 point on a share nine times in ten, but another choice of orbitals often changes a share by 10 to 60% of itself, and typically moves a centre by 0.1 eV, or by 0.3 for an early metal's d and 0.7 for a metal's p."}, "notes": ["Our DFT code projects the states on free atoms' orbitals, made orthogonal by Löwdin's method, and our own script averages over energy, so counts and shares are approximate.", "A shell's centre is the mean energy of the middle 80% of its filled states, over all its element's atoms, and its marks are the means around their 10% and 90% points. Its count includes its share of the bonds, so a formally empty shell has one too.", "What a shell has below the lowest energy that is counted, as in the 2s bands of N, O and F, is left out, so its count can be short.", "Energies are from the valence-band top, and states are counted down to −12 eV, or −17 for Cs 5p. A shell may have gaps between its marks, so its centre is a mean and needn't be a level. Weight in a distant band can pull a mark far out, and the centre too.", "In reality the 5f states of Np are much changed by spin–orbit coupling and by correlation, which are left out, so their figures are only a rough guide.", "The shares of the highest filled and the lowest empty state are means over any states that are degenerate with them. Those within 0.3 eV can differ, since a flatter band nearby can outweigh that state.", "The rest of the states lies in shells that aren't named, such as most elements' outer s, or in no orbital, as between the atoms. Most metals' empty p shells aren't projected on, so their neighbours' counts and shares take in part of that weight.", "The empty d shell of Cs isn't projected on, so the other atoms' shares take in part of that weight.", "The d shell of Np is wide enough to take in part of the neighbours' states, so its weight in the filled states can be too high.", "These states are calculated without spin–orbit coupling, which would split Cs 5p and Ta 5d.", "The remaining notes are on the crystal's structure and ground state.", "Where empty 5f levels set the gap, that in r²SCAN can be far narrower than a hybrid functional's, and we haven't tested it against measurement.", "With spin–orbit coupling a gap in r²SCAN is usually too narrow, so it needn't be nearer the real one than the gap without."], "structure": {"cell": {"a": 7.413, "c": 18.787}, "sites": [["Cs", "6c", 0, 0, 0.3859], ["Np", "3a", 0, 0, 0], ["Ta", "9d", 0.5, 0, 0.5], ["O", "18h", 0.1244, 0.8756, 0.1847], ["O", "18h", 0.1271, 0.8729, 0.9378]], "relaxed_in": "r²SCAN", "starting_structure": "a calculated one from the Alexandria database"}, "values": {"filled_shells": {"Cs 5p": {"electrons_per_atom": 6.0, "centre_eV": -6.42, "lower_mark_eV": -6.6, "upper_mark_eV": -5.9}, "Np 6d": {"electrons_per_atom": 1.7, "centre_eV": -3.8, "lower_mark_eV": -5.3, "upper_mark_eV": -1.8}, "Np 5f": {"electrons_per_atom": 3.5, "centre_eV": -2.48, "lower_mark_eV": -3.8, "upper_mark_eV": -0.9}, "Ta 5d": {"electrons_per_atom": 2.3, "centre_eV": -3.47, "lower_mark_eV": -5.0, "upper_mark_eV": -1.5}, "O 2p": {"electrons_per_atom": 4.8, "centre_eV": -2.25, "lower_mark_eV": -4.5, "upper_mark_eV": -0.5}}, "shares_within_0.3_eV_of_the_valence_band_top_percent": {"O 2p": 94, "Np 5f": 2, "Ta 5d": 1, "the rest": 3}, "shares_within_0.3_eV_of_the_conduction_band_bottom_percent": {"Np 5f": 99}, "shares_of_the_highest_filled_state_percent": {"O 2p": 97, "Ta 5d": 1, "the rest": 2}, "shares_of_the_lowest_empty_state_percent": {"Np 5f": 100}}, "ground_state": {"method": "r²SCAN", "program": "our DFT code", "energy_above_hull_meV_per_atom": 12, "magnetic_order": "none"}, "notes_on_the_results": {"notes": ["The highest energy at which Cs 5p holds most of the states is −6.19 eV, and the next band begins 0.90 eV above that."]}, "run_times": {"this_property": ["Our DFT code, r²SCAN single point with density of states (18 atoms, 5×5×5 k-mesh, 9×9×9 k-mesh for the density of states): 12 s on 16 vCPUs (AMD EPYC)."]}}